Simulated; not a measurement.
{"formula": "Cu2MnGeS4", "space_group": "Pmn2_1", "property": "band gap and magnetic moments under pressure", "method": {"name": "r²SCAN, from cells of slightly less and more volume with the shape and atoms relaxed, at 0 K", "program": "dft", "known_error": "In our tests of r²SCAN on nine mostly stiff crystals without moments, the gap's dE/d ln V was on average 1.0 eV from the measured one and its dE/dP 7 meV per GPa, though a soft crystal's error per GPa can be many times that, and those tests say nothing of a magnet's slopes."}, "notes": ["The remaining notes are on the crystal's structure and ground state.", "r²SCAN can choose the wrong magnetic order, or give one to a crystal that really has none."], "caution": "Some of these results are doubtful; see the notes after them.", "structure": {"cell": {"a": 7.569, "b": 6.468, "c": 6.216}, "sites": [["Cu", "4b", 0.2495, 0.1734, 0], ["Mn", "2a", 0, 0.3398, 0.4939], ["Ge", "2a", 0, 0.6732, 0.9934], ["S", "2a", 0, 0.3432, 0.8822], ["S", "2a", 0, 0.6865, 0.3552], ["S", "4b", 0.2385, 0.8403, 0.8668]], "relaxed_in": "r²SCAN", "starting_structure": "a calculated one from the Materials Project"}, "values": {"gap_slope_with_pressure_meV_per_GPa": null, "gap_slope_with_log_volume_eV": null, "least_direct_gap_slope_with_log_volume_eV": null, "log_moment_slope_with_log_volume": 0.09, "hydrostatic_bulk_modulus_GPa": 77.1}, "ground_state": {"method": "r²SCAN", "program": "dft", "energy_above_hull_meV_per_atom": 0, "band_gap_eV": 1.14, "magnetic_order": "antiferromagnetic"}, "notes_on_the_results": {"notes": ["With 2% less and more volume (steps of 0.02 in ln V), and the shape and atoms relaxed, in the same magnetic order, the pressure changes by +1.61 and −1.47 GPa, which is a bulk modulus of 77.1 GPa. Each 1% of volume changes a by 0.33%, b by 0.38% and c by 0.29%.", "The r²SCAN gap changes by +46 meV when squeezed and by −55 meV when stretched. Those make no single slope. The squeezed side alone gives a dE/d ln V of −2.31 eV and the stretched side −2.76, and neither counts as a result.", "The least direct gap changes by +46 meV when squeezed and by −55 meV when stretched. Those make no single slope. The squeezed side alone gives a dE/d ln V of −2.31 eV and the stretched side −2.76, and neither counts as a result.", "The integral of the spin density's size, which is 0.61 μB per atom, changes by −0.18% when squeezed and by +0.17% when stretched, so d ln m/d ln V is 0.09.", "The remaining notes are on the crystal's structure and ground state.", "Without a U, the gap in r²SCAN of a compound with moments on an open d shell can be several times too narrow."]}, "run_times": {"this_property": ["r²SCAN relaxation in a fixed cell, 7 runs (32 atoms, 72 k-points, spin-polarised): from 78 s (2 steps) to 2.2 min (4 steps) on 16 vCPUs (AMD EPYC), summing to 12 min.", "r²SCAN single point with band energies, 3 runs (32 atoms, 72 k-points, bands at 26 k-points, spin-polarised): 72 to 89 s each on 16 vCPUs (AMD EPYC), summing to 4.0 min.", "Together these used 4.3 vCPU-hours."]}}